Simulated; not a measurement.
{"formula": "K3BS3O12", "space_group": "Ibca", "property": "Bader charges", "method": {"name": "r²SCAN, with Bader's analysis of the density", "program": "our DFT code", "known_error": "In our tests on over 100 crystals, our DFT code's and VASP's mean charges of an element differed by 0.01 e in the median, and by about 0.3 e at most, in perchlorates, where our DFT code's match a calculation with all the electrons."}, "notes": ["Sites are numbered by element in the order of the structure's list, and are given only where an element's atoms differ by 0.05 e or more.", "A Bader charge is not an oxidation state: in a salt it's usually smaller, and in an alloy it also counts how the atoms share the space.", "Our own script averages the atoms' charges, and gives any maximum of the density on a bond between two like atoms of a non-metal or metalloid to those atoms.", "The remaining notes are on the crystal's structure and ground state.", "The gap in r²SCAN is typically 20 to 30% too narrow, by our tests."], "structure": {"cell": {"a": 7.039, "b": 14.301, "c": 22.535}, "sites": [["K", "8d", 0.25, 0.0576, 0], ["K", "16f", 0.1411, 0.115, 0.3208], ["B", "8e", 0, 0.25, 0.0831], ["S", "8d", 0.25, 0.3139, 0], ["S", "16f", 0.1485, 0.1212, 0.1573], ["O", "16f", 0.0144, 0.1642, 0.6159], ["O", "16f", 0.0405, 0.0773, 0.2047], ["O", "16f", 0.0982, 0.1319, 0.4744], ["O", "16f", 0.1744, 0.2431, 0.0453], ["O", "16f", 0.2304, 0.1975, 0.8233], ["O", "16f", 0.2483, 0.0534, 0.1202]], "relaxed_in": "r²SCAN", "starting_structure": "a calculated one from the Materials Project"}, "values": {"mean_charges_e": {"K": 0.91, "B": 2.46, "S": 4.04, "O": -1.44}, "charges_of_unlike_sites_e": {"O1": -1.48, "O2": -1.43, "O3": -1.41, "O4": -1.48, "O5": -1.43, "O6": -1.43}, "mean_basin_volumes_Å3": {"K": 20.3, "B": 1.1, "S": 3.7, "O": 16.9}}, "ground_state": {"method": "r²SCAN", "program": "our DFT code", "energy_above_hull_meV_per_atom": 0, "magnetic_order": "none"}, "notes_on_the_results": {"notes": ["The basins leave out 3% of the cell, where the density is under 0.001 electrons per bohr³."]}, "run_times": {"this_property": ["Our DFT code, r²SCAN single point with Bader charges (76 atoms, 40 k-points): 74 s on 16 vCPUs (AMD EPYC)."]}}